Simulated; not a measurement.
{"material": "P4/nmm ZrS(001) on P2₁/c Pd₇Se₂(10-1)", "family": "joints between two conductors", "design": {"substrate": "Pd7Se2", "film": "ZrS", "fit": 1}, "method": "One abrupt interface between two stoichiometric slabs in vacuum, at 0 K, with the film strained to the substrate. Indices are on the axes of each space group's standard setting. Each crystal was relaxed beforehand in r²SCAN+rVV10 in VASP. The learned potential PET-MAD ranked its faces and endings, and with D3 chose the arrangement, and but for magnetic metals and some other magnets set the film's thinning and inner displacements and each slab's far face, which DFT holds as they are. r²SCAN+rVV10 in our DFT code (PAW, 480 eV, dipole correction) relaxed up to 6 Å on each side of the interface, and the same atoms of each slab alone, for up to three pairs of endings. The values are those of the pair with the highest work of separation less the cost of its two cuts, which is the potential's less what the bare slabs gain in DFT.", "check_against_measurements": {"summary": "The works were compared with published values for 30 pairs. The 6 pairs of solid elements, whose values rest on estimated surface energies, were 0.27 J/m² off (root mean square), but the 24 of a metal on a carbide, nitride or boride, mostly measured as liquid drops and then raised by 28% (the median by which the solid metals' calculated surface energies exceed their liquids' measured surface tensions), were 1.3 J/m² too high on average, and their differences hardly beat predicting none (1.15 against 1.26 J/m²). The work functions of 41 faces, nearly all of elements, were 0.31 eV off, and 0.11 eV too low on average. Works between other compounds, and the distance, are unchecked. About a fifth of the library was added after this comparison: most of its magnets, ordered alloys and semimetals, every crystal of over 24 atoms, and those with Pr, Nd or a noble gas.", "properties": {"work of separation": {"bar": "missed, with an error in a change of 1.18 J/m², against a bar of 0.45 and 1.44 for predicting no change", "least_change_taken_as_resolved": "1.45 J/m²"}, "contact potential": {"bar": "missed, with an error in a change of 0.41 eV, against a bar of 0.30 and 0.82 for predicting no change", "least_change_taken_as_resolved": "0.45 eV"}}}, "warnings": ["Nothing tests how far the two crystals would react in time, or whether this interface could be grown. Other faces, endings or oxygen contents can give very different values."], "caution": "Some of these results are doubtful; see the notes after them.", "substrate": {"formula": "Pd7Se2", "space_group": "P2_1/c", "lattice_lengths_A": [5.568, 5.364, 9.458], "face": "(10-1)", "cells_in_the_ending": 1, "outer_planes_before_relaxing": "Pd, Se at 0.5 Å, Pd₃ at 1.0 Å, Pd₃ at 1.4 Å", "on_the_relaxed_bare_face": "each element's outermost atom lies at a depth of 0.0 Å for Pd and 0.1 Å for Se", "bare_work_function_eV": 5.03}, "film": {"formula": "ZrS", "space_group": "P4/nmm", "lattice_lengths_A": [3.592, 3.592, 5.526], "face": "(001)", "cells_in_the_ending": 1, "outer_planes_before_relaxing": "S, Zr at 0.6 Å, Zr at 2.7 Å", "on_the_relaxed_bare_face": "each element's outermost atom lies at a depth of 0.0 Å for S and 0.8 Å for Zr", "note": "The lattice lengths are the unstrained crystal's, and the bare levels the strained film's.", "bare_work_function_eV": 3.48}, "fit": "9 cells of ZrS(001) on 2 of Pd₇Se₂(10-1), with [010] along [101], in 114.4 Å² and 198 atoms; the film is strained by −0.4% and −1.1% in the plane and +1.2% along its normal", "values": {"work_of_separation_J_per_m2": 1.6, "shortest_distance_across_A": 2.25, "contact_potential_eV": -1.56}, "standard_errors": {}, "definitions": {"work_of_separation_J_per_m2": "The energy to part the interface into two relaxed slabs, with the film still strained.", "shortest_distance_across_A": "The shortest distance between an atom of the substrate and one of the film.", "contact_potential_eV": "The film's work function less the substrate's, on the bare faces that join."}, "search": ["the learned potential PET-MAD, with D3's dispersion, relaxed 30 placings of 3 pairs of endings, and has a work of separation of 1.52 J/m² for this one", "Pd₇Se₂ ends, before relaxing and in one cell of its face, in Pd, Se at 0.5 Å, Pd₃ at 1.0 Å, Pd₃ at 1.4 Å", "ZrS ends, before relaxing and in one cell of its face, in S, Zr at 0.6 Å, Zr at 2.7 Å"], "other_endings": ["in the same DFT with Pd₇Se₂ ending in Se, Pd₃ at 0.5 Å, Pd₃ at 0.9 Å, Se at 1.4 Å, which ranks 0.30 J/m² behind: contact potential −1.58 eV and work of separation 1.30 J/m², with a bare work function of 5.06 eV for Pd₇Se₂ and S–Pd nearest across (its joined cell's furthest atom, of Se, moved 0.86 Å)", "in the same DFT with Pd₇Se₂ ending in Se, Pd at 0.5 Å, Se at 1.0 Å, Pd₃ at 1.5 Å, which ranks 0.39 J/m² behind: contact potential −1.57 eV and work of separation 1.29 J/m², with a bare work function of 5.04 eV for Pd₇Se₂ and S–Pd nearest across (its joined cell's furthest atom, of Zr, moved 1.97 Å; less sure, for a rearranged joined cell)"], "bonding": "shortest distance across 2.25 Å (S–Pd, the film's atom first); contacts within 1.17 times their covalent radii and 0.7 Å of both atoms' shortest: S–Pd 7.0 per nm² at 2.25–2.57 Å, Zr–Pd 12.2 per nm² at 2.65–3.53 Å, Zr–Se 2.6 per nm² at 2.65–3.14 Å", "structure": {"cell_A": [[0.0, 10.662, 0.0], [-10.728, 0.0, 0.0], [0.0, 0.0, 40.96]], "symbols": "Se Pd Pd Pd Pd Pd Pd Se Pd Se Pd Pd Pd Pd Pd Pd Se Pd Se Pd Pd Pd Pd Pd Pd Se Pd Se Pd Pd Pd Pd Pd Pd Se Pd Se Pd Pd Pd Pd Pd Pd Se Pd Se Pd Pd Pd Pd Pd Pd Se Pd Se Pd Pd Pd Pd Pd Pd Se Pd Se Pd Pd Pd Pd Pd Pd Se Pd Se Pd Pd Pd Pd Pd Pd Se Pd Se Pd Pd Pd Pd Pd Pd Se Pd S Zr Zr S S Zr Zr S S Zr Zr S S Zr Zr S S Zr Zr S S Zr Zr S S Zr Zr S S Zr Zr S S Zr Zr S S Zr Zr S S Zr Zr S S Zr Zr S S Zr Zr S S Zr Zr S S Zr Zr S S Zr Zr S S Zr Zr S S Zr Zr S S Zr Zr S S Zr Zr S S Zr Zr S S Zr Zr S S Zr Zr S S Zr Zr S S Zr Zr S S Zr Zr S S Zr Zr S", "substrate_atoms": 90, "positions_from_the_learned_potential_A": [[-1.46, 5.78, 6.56], [-0.44, 3.08, 7.12], [-0.81, 0.15, 7.13], [-3.32, 7.18, 7.31], [-0.63, 8.04, 7.51], [-3.08, 4.17, 7.41], [-3.36, 1.36, 7.7], [-4.03, 9.57, 7.36], [-5.27, 5.48, 8.41], [-1.24, 1.71, 8.93], [-2.41, 9.52, 9.24], [-2.06, 6.74, 9.63], [-4.51, 2.97, 9.61], [-1.83, 3.95, 9.86], [-5.03, 10.63, 9.74], [-4.72, 7.83, 10.08], [-3.89, 5.25, 10.41], [-2.71, 1.37, 10.87], [-1.41, 8.42, 11.34], [-0.53, 5.65, 11.79], [-0.43, 2.8, 11.98], [-3.52, 9.56, 11.98], [-0.84, 10.62, 12.28], [-3.11, 6.71, 12.28], [-3.21, 3.86, 12.47], [-4.15, 1.14, 12.81], [-5.4, 8.04, 13.33], [-1.21, 4.34, 13.83], [-2.14, 1.67, 14.09], [-2.2, 9.38, 14.46], [-4.49, 5.57, 14.45], [-1.9, 6.53, 14.78], [-4.88, 2.68, 14.64], [-4.78, 10.44, 14.97], [-3.98, 7.89, 15.34], [-2.58, 3.97, 15.77], [-1.54, 0.4, 16.14], [-0.68, 8.05, 16.69], [-0.96, 5.5, 17.45], [-3.53, 1.51, 16.89], [-0.91, 2.41, 17.56], [-3.05, 9.23, 17.38], [-3.47, 6.51, 17.39], [-4.13, 3.89, 17.59], [-5.46, 10.53, 17.85], [-6.82, 5.78, 6.56], [-5.8, 3.08, 7.12], [-6.18, 0.15, 7.13], [-8.69, 7.18, 7.31], [-6.0, 8.04, 7.51], [-8.44, 4.17, 7.41], [-8.73, 1.36, 7.7], [-9.39, 9.57, 7.36], [-10.64, 5.48, 8.41], [-6.6, 1.71, 8.93], [-7.77, 9.52, 9.24], [-7.42, 6.74, 9.63], [-9.88, 2.97, 9.61], [-7.19, 3.95, 9.86], [-10.4, 10.63, 9.74], [-10.09, 7.83, 10.08], [-9.26, 5.25, 10.41], [-8.07, 1.37, 10.87], [-6.78, 8.42, 11.34], [-5.9, 5.65, 11.79], [-5.8, 2.8, 11.98], [-8.89, 9.56, 11.98], [-6.21, 10.62, 12.28], [-8.48, 6.71, 12.28], [-8.58, 3.86, 12.47], [-9.54, 1.16, 12.83], [-0.02, 8.04, 13.34], [-6.52, 4.4, 13.78], [-7.49, 1.71, 14.03], [-7.59, 9.32, 14.46], [-9.93, 5.58, 14.5], [-7.28, 6.57, 14.77], [-10.33, 2.61, 14.81], [-10.12, 10.43, 14.95], [-9.37, 7.86, 15.43], [-8.0, 3.97, 15.63], [-6.99, 0.42, 16.03], [-5.88, 7.99, 16.82], [-5.96, 5.32, 16.87], [-8.8, 1.62, 17.11], [-6.13, 2.49, 17.05], [-8.08, 9.42, 17.52], [-8.36, 6.64, 17.51], [-9.84, 4.02, 17.19], [-10.63, 10.36, 17.78], [-3.91, 7.79, 34.4], [-5.7, 9.56, 33.66], [-3.91, 7.79, 31.73], [-5.7, 9.56, 30.99], [-3.91, 7.8, 28.66], [-5.7, 9.57, 28.0], [-3.91, 7.8, 25.95], [-5.7, 9.57, 25.29], [-3.87, 7.79, 22.92], [-5.67, 9.57, 22.39], [-3.92, 7.73, 20.16], [-5.67, 9.49, 19.85], [-3.91, 0.68, 34.4], [-5.7, 2.46, 33.66], [-3.91, 0.68, 31.73], [-5.7, 2.46, 30.99], [-3.91, 0.69, 28.66], [-5.7, 2.46, 28.0], [-3.91, 0.69, 25.95], [-5.7, 2.46, 25.29], [-3.86, 0.65, 22.97], [-5.64, 2.42, 22.53], [-3.93, 0.71, 20.24], [-5.84, 2.56, 20.04], [-3.91, 4.23, 34.4], [-5.7, 6.01, 33.66], [-3.91, 4.23, 31.73], [-5.7, 6.01, 30.99], [-3.91, 4.24, 28.66], [-5.7, 6.02, 28.0], [-3.91, 4.24, 25.95], [-5.7, 6.02, 25.29], [-3.87, 4.25, 23.01], [-5.66, 6.04, 22.46], [-3.88, 4.22, 20.31], [-5.84, 5.87, 19.95], [-0.34, 7.79, 34.4], [-2.12, 9.56, 33.66], [-0.33, 7.79, 31.73], [-2.12, 9.56, 30.99], [-0.33, 7.8, 28.66], [-2.12, 9.57, 28.0], [-0.33, 7.8, 25.95], [-2.12, 9.57, 25.29], [-0.36, 7.79, 22.9], [-2.12, 9.55, 22.24], [-0.37, 7.76, 20.14], [-2.13, 9.61, 19.57], [-0.34, 0.68, 34.4], [-2.12, 2.46, 33.66], [-0.33, 0.68, 31.73], [-2.12, 2.46, 30.99], [-0.33, 0.69, 28.66], [-2.12, 2.46, 28.0], [-0.33, 0.69, 25.95], [-2.12, 2.46, 25.29], [-0.38, 0.63, 23.01], [-2.12, 2.46, 22.34], [-0.34, 0.75, 20.3], [-2.15, 2.43, 19.65], [-0.34, 4.23, 34.4], [-2.12, 6.01, 33.66], [-0.33, 4.23, 31.73], [-2.12, 6.01, 30.99], [-0.33, 4.24, 28.66], [-2.12, 6.02, 28.0], [-0.33, 4.24, 25.95], [-2.12, 6.02, 25.29], [-0.35, 4.27, 22.91], [-2.12, 6.01, 22.22], [-0.38, 4.22, 20.19], [-2.14, 6.0, 19.48], [-7.49, 7.79, 34.4], [-9.28, 9.56, 33.66], [-7.48, 7.79, 31.73], [-9.27, 9.56, 30.99], [-7.48, 7.8, 28.66], [-9.27, 9.57, 28.0], [-7.48, 7.8, 25.95], [-9.27, 9.57, 25.29], [-7.5, 7.8, 22.87], [-9.31, 9.56, 22.26], [-7.5, 7.8, 20.16], [-9.34, 9.54, 19.61], [-7.49, 0.68, 34.4], [-9.28, 2.46, 33.66], [-7.48, 0.68, 31.73], [-9.27, 2.46, 30.99], [-7.48, 0.69, 28.66], [-9.27, 2.46, 28.0], [-7.48, 0.69, 25.95], [-9.27, 2.46, 25.29], [-7.5, 0.65, 22.87], [-9.33, 2.41, 22.54], [-7.51, 0.59, 20.18], [-9.16, 2.55, 20.06], [-7.49, 4.23, 34.4], [-9.28, 6.01, 33.66], [-7.48, 4.23, 31.73], [-9.27, 6.01, 30.99], [-7.48, 4.24, 28.66], [-9.27, 6.02, 28.0], [-7.48, 4.24, 25.95], [-9.27, 6.02, 25.29], [-7.5, 4.25, 23.01], [-9.3, 6.06, 22.34], [-7.6, 4.14, 18.59], [-9.23, 5.93, 19.79]], "relaxed_positions_A": [[-1.46, 5.78, 6.56], [-0.44, 3.08, 7.12], [-0.81, 0.15, 7.13], [-3.32, 7.18, 7.31], [-0.63, 8.04, 7.51], [-3.08, 4.17, 7.41], [-3.36, 1.36, 7.7], [-4.03, 9.57, 7.36], [-5.27, 5.48, 8.41], [-1.24, 1.71, 8.93], [-2.41, 9.52, 9.24], [-2.06, 6.74, 9.63], [-4.51, 2.97, 9.61], [-1.83, 3.95, 9.86], [-5.03, 10.63, 9.74], [-4.72, 7.83, 10.08], [-3.89, 5.25, 10.41], [-2.71, 1.37, 10.87], [-1.41, 8.42, 11.34], [-0.53, 5.65, 11.79], [-0.43, 2.8, 11.98], [-3.52, 9.56, 11.98], [-0.84, 10.62, 12.28], [-3.11, 6.71, 12.28], [-3.21, 3.86, 12.47], [-4.14, 1.16, 12.8], [-5.39, 8.05, 13.35], [-1.19, 4.33, 13.85], [-2.15, 1.57, 14.2], [-2.27, 9.36, 14.41], [-4.5, 5.57, 14.47], [-1.93, 6.58, 14.75], [-4.81, 2.71, 14.6], [-4.77, 10.47, 14.93], [-4.01, 7.87, 15.42], [-2.57, 4.0, 15.78], [-1.6, 0.21, 16.26], [-0.77, 8.14, 16.68], [-0.79, 5.56, 17.33], [-3.56, 1.49, 16.94], [-0.96, 2.32, 17.47], [-3.22, 9.23, 17.45], [-3.34, 6.49, 17.43], [-4.16, 3.85, 17.58], [-5.61, 10.71, 18.0], [-6.82, 5.78, 6.56], [-5.8, 3.08, 7.12], [-6.18, 0.15, 7.13], [-8.69, 7.18, 7.31], [-6.0, 8.04, 7.51], [-8.44, 4.17, 7.41], [-8.73, 1.36, 7.7], [-9.39, 9.57, 7.36], [-10.64, 5.48, 8.41], [-6.6, 1.71, 8.93], [-7.77, 9.52, 9.24], [-7.42, 6.74, 9.63], [-9.88, 2.97, 9.61], [-7.19, 3.95, 9.86], [-10.4, 10.63, 9.74], [-10.09, 7.83, 10.08], [-9.26, 5.25, 10.41], [-8.07, 1.37, 10.87], [-6.78, 8.42, 11.34], [-5.9, 5.65, 11.79], [-5.8, 2.8, 11.98], [-8.89, 9.56, 11.98], [-6.21, 10.62, 12.28], [-8.48, 6.71, 12.28], [-8.58, 3.86, 12.47], [-9.53, 1.18, 12.84], [-0.02, 8.05, 13.35], [-6.54, 4.39, 13.81], [-7.5, 1.75, 14.09], [-7.66, 9.34, 14.39], [-9.98, 5.65, 14.57], [-7.26, 6.63, 14.78], [-10.36, 2.62, 14.78], [-10.2, 10.43, 14.94], [-9.37, 7.89, 15.49], [-8.08, 4.08, 15.66], [-6.95, 0.32, 16.0], [-5.77, 7.95, 17.21], [-5.93, 5.35, 16.87], [-8.81, 1.57, 16.91], [-6.17, 2.52, 16.9], [-8.02, 9.39, 17.6], [-8.34, 6.6, 17.55], [-9.84, 3.86, 17.3], [-10.54, 10.37, 17.83], [-3.89, 7.73, 34.36], [-5.68, 9.51, 33.62], [-3.89, 7.73, 31.68], [-5.68, 9.51, 30.95], [-3.89, 7.74, 28.61], [-5.68, 9.51, 27.95], [-3.89, 7.74, 25.9], [-5.68, 9.51, 25.25], [-3.85, 7.72, 22.84], [-5.64, 9.51, 22.41], [-3.93, 7.59, 20.12], [-5.59, 9.41, 19.85], [-3.89, 0.62, 34.36], [-5.68, 2.4, 33.62], [-3.89, 0.62, 31.68], [-5.68, 2.4, 30.95], [-3.89, 0.63, 28.61], [-5.68, 2.41, 27.95], [-3.89, 0.63, 25.9], [-5.68, 2.41, 25.25], [-3.84, 0.59, 22.91], [-5.66, 2.36, 22.57], [-3.89, 0.7, 20.21], [-5.84, 2.53, 20.1], [-3.89, 4.18, 34.36], [-5.68, 5.95, 33.62], [-3.89, 4.17, 31.68], [-5.68, 5.95, 30.95], [-3.89, 4.18, 28.61], [-5.68, 5.96, 27.95], [-3.89, 4.18, 25.9], [-5.68, 5.96, 25.25], [-3.84, 4.17, 23.01], [-5.65, 5.95, 22.52], [-3.83, 4.14, 20.32], [-5.82, 5.74, 20.02], [-0.32, 7.73, 34.36], [-2.11, 9.51, 33.62], [-0.31, 7.73, 31.68], [-2.1, 9.51, 30.95], [-0.31, 7.74, 28.61], [-2.1, 9.51, 27.95], [-0.31, 7.74, 25.9], [-2.1, 9.51, 25.25], [-0.32, 7.71, 22.84], [-2.08, 9.49, 22.31], [-0.34, 7.68, 20.16], [-2.13, 9.51, 19.69], [-0.32, 0.62, 34.36], [-2.11, 2.4, 33.62], [-0.31, 0.62, 31.68], [-2.1, 2.4, 30.95], [-0.31, 0.63, 28.61], [-2.1, 2.41, 27.95], [-0.31, 0.63, 25.9], [-2.1, 2.41, 25.25], [-0.34, 0.59, 22.97], [-2.08, 2.39, 22.38], [-0.3, 0.71, 20.29], [-2.1, 2.38, 19.68], [-0.32, 4.18, 34.36], [-2.11, 5.95, 33.62], [-0.31, 4.17, 31.68], [-2.1, 5.95, 30.95], [-0.31, 4.18, 28.61], [-2.1, 5.96, 27.95], [-0.31, 4.18, 25.9], [-2.1, 5.96, 25.25], [-0.31, 4.19, 22.9], [-2.09, 5.95, 22.26], [-0.32, 4.14, 20.18], [-2.07, 5.9, 19.49], [-7.47, 7.73, 34.36], [-9.26, 9.51, 33.62], [-7.47, 7.73, 31.68], [-9.25, 9.51, 30.95], [-7.47, 7.74, 28.61], [-9.25, 9.51, 27.95], [-7.47, 7.74, 25.9], [-9.25, 9.51, 25.25], [-7.47, 7.75, 22.85], [-9.29, 9.49, 22.32], [-7.4, 7.73, 20.17], [-9.29, 9.46, 19.66], [-7.47, 0.62, 34.36], [-9.26, 2.4, 33.62], [-7.47, 0.62, 31.68], [-9.25, 2.4, 30.95], [-7.47, 0.63, 28.61], [-9.25, 2.41, 27.95], [-7.47, 0.63, 25.9], [-9.25, 2.41, 25.25], [-7.47, 0.56, 22.94], [-9.26, 2.34, 22.55], [-7.44, 0.51, 20.29], [-9.09, 2.46, 20.08], [-7.47, 4.18, 34.36], [-9.26, 5.95, 33.62], [-7.47, 4.17, 31.68], [-9.25, 5.95, 30.95], [-7.47, 4.18, 28.61], [-9.25, 5.96, 27.95], [-7.47, 4.18, 25.9], [-9.25, 5.96, 25.25], [-7.48, 4.17, 23.0], [-9.26, 5.98, 22.41], [-7.52, 4.1, 18.57], [-9.18, 5.87, 19.87]], "largest_force_eV_per_A": 0.05}, "notes_on_the_results": {"warnings": ["The joined cell has rearranged, moving an atom of Zr in ZrS by 1.7 Å, and another search could end elsewhere."]}, "run_times": ["structure search with the learned potential PET-MAD and D3 (198 atoms): 655 s on 16 vCPUs (AMD EPYC).", "r²SCAN+rVV10 relaxation of a slab in our DFT code, 7 runs (90 to 198 atoms): 158 to 3,593 s each on 16 vCPUs (Intel Xeon).", "r²SCAN+rVV10 single point of a slab in our DFT code, 3 runs (198 atoms): 492 to 577 s each on 60 vCPUs (AMD EPYC, Intel Xeon).", "r²SCAN+rVV10 single point of a slab in our DFT code, 4 runs (90 to 108 atoms): 166 to 494 s each on 16 vCPUs (Intel Xeon)."]}